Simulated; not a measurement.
{"formula": "Na4Ru(NO2)6·H2O", "space_group": "C2/c", "property": "electric field gradients and quadrupole couplings", "method": {"name": "r²SCAN", "program": "dft", "known_error": "In our tests on 74 crystals, 83 quadrupole couplings of various elements lay typically 10% from the measured ones, and within 25% four times in five, though small ones can be far off."}, "notes": ["The gradients are for atoms at rest. Vzz is the tensor's principal value of largest size. A coupling is the size of eQVzz/h, for the isotope's tabulated quadrupole moment Q (Stone, IAEA, INDC(NDS)-0833, 2021). A site's number counts its element's sites in the structure's order.", "Our tests had no ²H, and no ¹⁴N in a molecule. Where water or a CH₃, NH₃ or NH₄ group turns, a measured coupling is an average, and can be far smaller.", "The remaining notes are on the crystal's structure and ground state.", "The gap in r²SCAN is typically 20 to 30% too narrow, by our tests."], "caution": "Some of these results are doubtful; see the notes after them.", "values": {"sites": {"Na1": {"Vzz_1e21_V_per_m2": -0.39, "asymmetry": 0.78, "Vzz_axis": "at 22° to its shortest bond (to O)", "isotope": "23Na", "quadrupole_coupling_size_MHz": 0.982, "highest_NQR_line_MHz": 0.539}, "Na2": {"Vzz_1e21_V_per_m2": -0.86, "asymmetry": 0.62, "Vzz_axis": "at 24° to its shortest bond (to O)", "isotope": "23Na", "quadrupole_coupling_size_MHz": 2.16, "highest_NQR_line_MHz": 1.15}, "Ru": {"Vzz_1e21_V_per_m2": 3.07, "asymmetry": 0.3, "isotope": "101Ru", "quadrupole_coupling_size_MHz": 34.1, "highest_NQR_line_MHz": 10.1}, "N1": {"Vzz_1e21_V_per_m2": -8.19, "asymmetry": 0.2, "isotope": "14N", "quadrupole_coupling_size_MHz": 4.05, "highest_NQR_line_MHz": 3.23}, "N2": {"Vzz_1e21_V_per_m2": -8.25, "asymmetry": 0.2, "isotope": "14N", "quadrupole_coupling_size_MHz": 4.08, "highest_NQR_line_MHz": 3.26}, "N3": {"Vzz_1e21_V_per_m2": -8.14, "asymmetry": 0.22, "isotope": "14N", "quadrupole_coupling_size_MHz": 4.03, "highest_NQR_line_MHz": 3.24}, "H": {"Vzz_1e21_V_per_m2": 3.69, "asymmetry": 0.1, "isotope": "2H", "quadrupole_coupling_size_MHz": 0.255, "highest_NQR_line_MHz": 0.198}, "O1": {"Vzz_1e21_V_per_m2": -13.7, "asymmetry": 0.84, "isotope": "17O", "quadrupole_coupling_size_MHz": 8.49, "highest_NQR_line_MHz": 2.31}, "O2": {"Vzz_1e21_V_per_m2": -20.3, "asymmetry": 0.72, "isotope": "17O", "quadrupole_coupling_size_MHz": 12.6, "highest_NQR_line_MHz": 3.49}, "O3": {"Vzz_1e21_V_per_m2": -19.8, "asymmetry": 0.73, "isotope": "17O", "quadrupole_coupling_size_MHz": 12.3, "highest_NQR_line_MHz": 3.4}, "O4": {"Vzz_1e21_V_per_m2": -20.2, "asymmetry": 0.75, "isotope": "17O", "quadrupole_coupling_size_MHz": 12.5, "highest_NQR_line_MHz": 3.45}, "O5": {"Vzz_1e21_V_per_m2": -20.0, "asymmetry": 0.78, "isotope": "17O", "quadrupole_coupling_size_MHz": 12.4, "highest_NQR_line_MHz": 3.4}, "O6": {"Vzz_1e21_V_per_m2": -20.4, "asymmetry": 0.71, "isotope": "17O", "quadrupole_coupling_size_MHz": 12.6, "highest_NQR_line_MHz": 3.5}, "O7": {"Vzz_1e21_V_per_m2": -20.6, "asymmetry": 0.63, "isotope": "17O", "quadrupole_coupling_size_MHz": 12.7, "highest_NQR_line_MHz": 3.58}}}, "structure": {"cell": {"a": 7.886, "b": 12.771, "c": 12.166, "beta": 94.75}, "sites": [["Na", "8f", 0.1522, 0.1266, 0.378], ["Na", "8f", 0.2421, 0.4158, 0.3047], ["Ru", "4c", 0.25, 0.25, 0], ["N", "8f", 0.0225, 0.3252, 0.0171], ["N", "8f", 0.112, 0.1259, 0.9332], ["N", "8f", 0.2338, 0.191, 0.1563], ["H", "8f", 0.0082, 0.4393, 0.6869], ["O", "4e", 0, 0.5147, 0.25], ["O", "8f", 0.0426, 0.1165, 0.5539], ["O", "8f", 0.0466, 0.3848, 0.5541], ["O", "8f", 0.0562, 0.3079, 0.3996], ["O", "8f", 0.1557, 0.107, 0.1712], ["O", "8f", 0.1782, 0.0593, 0.8754], ["O", "8f", 0.2053, 0.2626, 0.7598]], "relaxed_in": "r²SCAN", "starting_structure": "a measured one from the Crystallography Open Database"}, "ground_state": {"method": "r²SCAN", "program": "dft", "energy_above_hull_meV_per_atom": 100, "magnetic_order": "none"}, "notes_on_the_results": {"notes": ["Where the asymmetry is near 1, Vzz's sign and axis say little."]}, "run_times": {"this_property": ["r²SCAN single point with electric field gradients (52 atoms, 63 k-points): 19 s on 16 vCPUs (AMD EPYC)."]}}